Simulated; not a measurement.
{"formula": "Y2NiIrZn", "space_group": "Imm2", "property": "Mössbauer parameters", "of": {"nucleus": "193Ir"}, "method": {"name": "r²SCAN", "program": "dft", "known_error": "These runs use's own PAW data, which differ from the ground state's."}, "notes": ["Spin–orbit coupling is left out, which can move the gradients at and beside Ir. In our tests it moved some heavy elements' by next to nothing, and Bi's in Bi₂Se₃ by over half.", "Where the asymmetry is near 1, the signs and Vzz's axis say little."], "structure": {"cell": {"a": 4.163, "b": 8.258, "c": 5.575}, "sites": [["Y", "4d", 0, 0.2976, 0], ["Ni", "2a", 0, 0, 0.2537], ["Ir", "2a", 0, 0, 0.7155], ["Zn", "2b", 0, 0.5, 0.5033]], "relaxed_in": "r²SCAN", "starting_structure": "a calculated one from the Open Quantum Materials Database"}, "values": {"sites": {"Ir": {"isomer_shift_mm_per_s": 1.71, "quadrupole_splitting_mm_per_s": -4.89, "Vzz_1e21_V_per_m2": -28.1, "asymmetry": 0.9, "Vzz_axis": "along c (towards a neighbouring Ni)"}}}, "ground_state": {"method": "r²SCAN", "program": "dft", "energy_above_hull_meV_per_atom": 0, "magnetic_order": "none"}, "notes_on_the_results": {"notes": ["The parameters are for atoms at rest. Velocities are for the γ ray of 73 keV. The splitting has the sign of eQVzz, for the ground level's tabulated quadrupole moment Q of +751 mb (Stone, IAEA, INDC(NDS)-0833, 2021).", "By Löwdin's projections in the DFT code, Ir's d orbitals hold 8.26 electrons, and dxy + dx²−y² − (dxz + dyz)/2 − dz² is +0.09, with z along the axis of Vzz. These counts move charge from anions to cations, so they compare only between sites with like neighbours, and to about 0.03 electron. A positive imbalance makes Vzz more positive, but uneven p orbitals, which aren't counted, often outweigh it.", "The isomer shift is against Ir metal, from the density at the nucleus by a straight line that is fitted to the measured shifts of 7 sites. So few sites make the known error itself unsure, and five of them are complex ions, which we calculated in salts of our own choice."]}, "run_times": {"this_property": ["r²SCAN single point with electric field gradients (5 atoms, 4,000 k-points): 80 s on 4 vCPUs (Intel Xeon).", "r²SCAN single point with electric field gradients on a coarser k-mesh as a check (5 atoms, 1,944 k-points): 52 s on 4 vCPUs (Intel Xeon).", "r²SCAN single point (5 atoms, 864 k-points): 29 s on 4 vCPUs (AMD EPYC).", "Together these used 11 vCPU-minutes."]}}